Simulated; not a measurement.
{"formula": "Sc4Mg3Rh", "space_group": "P4/mmm", "property": "optical response and colour of a metal", "method": {"name": "r²SCAN", "program": "dft", "known_error": "In our tests on 21 metals, its reflectance near 633 nm missed the measured one by 4 percentage points in the median, but by 19 to 28 in copper, TiN and AuAl₂, and in an earlier test by 38 in VN."}, "notes": ["The spectrum is that of independent particles, without local fields or spin–orbit coupling. The free electrons' damping isn't calculated, but taken as 0.1 eV. The transitions between bands are smeared by 0.1 eV, and their lifetimes, which would smooth peaks and dips, are left out.", "A reflectance is a flat surface's at normal incidence, and the colour is that of its mirror reflection in daylight. They and ε are means over polarisations. The film is free-standing and has that mean ε, and the sunlight is AM1.5G. The sphere is far smaller than the wavelength, and a value for a range is a mean over photon energy.", "These are the figures of the magnetic order that is given, and can change much with that order. The plasma energy and colour can be far off if the moments are false.", "The lowest plasmon is taken as the first energy at which ε₁ rises through zero with an ε₂ under 2, or under 5 if that zero is sharp. The strongest peak of energy loss can lie far higher. Over 8 eV ε₁ often grazes zero, so the plasmon can be many eV wide, and another zero could have counted. Its energy hasn't been tested against measurement."], "caution": "The crystal's structure or ground state is in some doubt; see the notes after the results.", "values": {"unscreened_plasma_energy_of_free_electrons_eV": 3.62, "least_unscreened_plasma_energy_over_polarisations_eV": 3.29, "polarisation_of_plasmon_and_onset": "across c", "lowest_plasmon_eV": 11.89, "interband_onset_eV": null, "reflectance_percent": {"450 nm": 47, "550 nm": 50, "633 nm": 53, "650 nm": 54}, "permittivity_at_633_nm": {"ε1": -3.9, "ε2": 13}, "interband_ε2": {"0.5 eV": 59, "0.75 eV": 33, "1 eV": 26, "1.25 eV": 21, "1.5 eV": 17, "2 eV": 12, "3 eV": 8.1, "5 eV": 7.6}, "plasmonic_quality_−ε1/ε2_at_633_nm": 0.31, "colour_CIELAB": {"L*": 76, "a*": 1, "b*": 3, "C*": 3}, "sunlight_absorbed_by_an_opaque_piece_percent": 42, "daylight_through_a_10_nm_film_percent": 35, "width_of_hyperbolic_range_eV": 0.0, "absorption_of_a_small_sphere_in_water_um2_per_um3": {"400 to 700 nm": 24, "700 to 1350 nm": 7.3}, "mean_interband_ε2_from_800_to_2500_nm": 29}, "structure": {"cell": {"a": 3.328, "c": 15.595}, "sites": [["Sc", "2g", 0, 0, 0.1339], ["Sc", "2g", 0, 0, 0.4025], ["Mg", "1c", 0.5, 0.5, 0], ["Mg", "2h", 0.5, 0.5, 0.265], ["Rh", "1d", 0.5, 0.5, 0.5]], "relaxed_in": "r²SCAN", "starting_structure": "a calculated one from the Alexandria database"}, "ground_state": {"method": "r²SCAN", "program": "dft", "energy_above_hull_meV_per_atom": 16, "magnetic_order": "antiferromagnetic", "kind_of_order_is_decided_in_this_method": false}, "notes_on_the_results": {"notes": ["The free electrons' plasma energy is 3.62 eV (3.8 across c and 3.3 along c). The plasmon is given for light polarised across c, where the crystal conducts best. That polarisation's ε₁ first rises through zero at 4.14 eV, but with an ε₂ of 7.2 that is too damped to count as a plasmon. The lowest zero that is sharp, or has little loss, is the plasmon at 11.89 eV.", "For light polarised across c, the ε₂ of the transitions between bands is already over 1 at 0.3 eV, the lowest energy that is looked at, so no onset is given. A clear window, in which it stays under 1 just above the plasmon, is looked for only where the plasmon lies under 5 eV.", "At 633 nm, by axis, ε is −2.2 + 12i across c and −7.4 + 15i along c. Depending on the polarisation, it reflects 49% across c and 61% along c, a contrast of 11 points by the unrounded values.", "The absorption of a small sphere of it in water has no strong, clear peak between 0.5 and 5 eV, but rises to 73 μm² per μm³ by 5 eV. The sphere's plasmon needs ε₁ near −3.5 and a small ε₂.", "From 3.20 eV to 4.13 eV, ε₁ is negative for one polarisation and positive for another, and that is the widest of several such stretches. But to count as hyperbolic it has to be larger in size than ε₂ in both, and no such range is 0.05 eV wide. Within that stretch it comes nearest at 3.40 eV, where ε is −0.79 + 8.5i across c and 1.1 + 7.6i along c.", "The remaining notes are on the crystal's structure and ground state.", "The magnetic order is undecided, since the lowest states are too close to rank with confidence. DFT often gives a metal weak moments that the real one lacks, so this one's may not be real."]}, "run_times": {"this_property": ["r²SCAN single point with independent-particle optics (8 atoms, 484 k-points, 242-point k-mesh for the optics, 122 bands, k·p interpolation between the k-points, spin-polarised): 2.7 min on 4 vCPUs (AMD EPYC)."]}}